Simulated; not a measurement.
{"series": "dissociative adsorption, as the crystal changes (reaction: GeH₄(g) → GeH₃* + H*; face: (110); cover of the other sites: H; site: two bonded surface atoms)", "what_changes": "the crystal", "about": "These values are gathered from the members' own records, and the series may have further members that aren't given here. A pair of members is compared in the methods that have both. The methods disagree on it if two put it in opposite orders, each by more than any stated margin, and it's otherwise too close to tell if one is within that margin. Signs are counted likewise. A percentage is null where the mean size is within the margin. Agreement between methods doesn't show that they're right.", "quantities": [{"quantity": "the barrier from the lowest earlier minimum on the surface to the saddle, in eV", "methods_and_checks": ["Plane-wave PAW DFT on slabs in the DFT code, with no zero-point terms. A learned potential proposed the structures, r²SCAN+rVV10 converged them, and any other method is a single point on those. This sort of step missed our check against measurements. Against 3 measured activation energies of hydrides' and HCl's sticking on Si(001) and Ge(001), with zero-point terms added and the lowest of our mechanisms for each, r²SCAN+rVV10 was off by 0.33 eV on average (98% of their mean size), and too low in each. On the same structures the error was 0.26 eV (77%) in HSE06-D3(BJ), 0.21 eV (62%) in rev-vdW-DF2, 0.19 eV (57%) in RPBE. An apparent activation energy of sticking is only a rough measure of the saddle's energy from the gas. RPBE has no dispersion term, so can put a state that dispersion binds, as it does a large adsorbed molecule, far too high. The methods' agreement is therefore also counted without it. A value “on a cluster” is a hybrid's on the slab, corrected to the named method on a cluster that is cut from it, and so isn't independent of that hybrid's."], "members": [{"member": "Ge, at two bonded surface atoms (bare Ge and bare Ge)", "r²SCAN+rVV10": 0.79, "CCSD(T) on a cluster": 0.94, "HSE06-D3(BJ)": 0.84, "rev-vdW-DF2": 0.89, "RPBE": 0.87, "ωB97M-V on a cluster": 0.98}, {"member": "Si, at two bonded surface atoms (bare Si and bare Si)", "r²SCAN+rVV10": 0.44, "CCSD(T) on a cluster": 0.55, "HSE06-D3(BJ)": 0.44, "rev-vdW-DF2": 0.47, "RPBE": 0.41, "ωB97M-V on a cluster": 0.55}], "agreement": {"margin": 0.03, "all methods but CCSD(T) on a cluster and RPBE and ωB97M-V on a cluster": {"on_each_member's_sign": {"agree": 2, "disagree": 0}, "on_each_pair's_order": {"agree": 1, "disagree": 0}}, "all methods": {"on_each_member's_sign": {"agree": 2, "disagree": 0}, "on_each_pair's_order": {"agree": 1, "disagree": 0}}, "HSE06-D3(BJ) against r²SCAN+rVV10": {"on_each_member's_sign": {"agree": 2, "disagree": 0}, "on_each_pair's_order": {"agree": 1, "disagree": 0}, "mean_difference": 0.025, "mean_absolute_difference_as_percent_of_the_mean_size": 4.1, "mean_absolute_difference_in_changes_between_members_as_percent_of_their_mean_size": 14.3}, "rev-vdW-DF2 against r²SCAN+rVV10": {"on_each_member's_sign": {"agree": 2, "disagree": 0}, "on_each_pair's_order": {"agree": 1, "disagree": 0}, "mean_difference": 0.065, "mean_absolute_difference_as_percent_of_the_mean_size": 10.6, "mean_absolute_difference_in_changes_between_members_as_percent_of_their_mean_size": 20.0}, "CCSD(T) on a cluster against r²SCAN+rVV10": {"on_each_member's_sign": {"agree": 2, "disagree": 0}, "on_each_pair's_order": {"agree": 1, "disagree": 0}, "mean_difference": 0.13, "mean_absolute_difference_as_percent_of_the_mean_size": 21.1, "mean_absolute_difference_in_changes_between_members_as_percent_of_their_mean_size": 11.4}, "RPBE against r²SCAN+rVV10": {"on_each_member's_sign": {"agree": 2, "disagree": 0}, "on_each_pair's_order": {"agree": 1, "disagree": 0}, "mean_difference": 0.025, "mean_absolute_difference_as_percent_of_the_mean_size": 8.9, "mean_absolute_difference_in_changes_between_members_as_percent_of_their_mean_size": 31.4}, "ωB97M-V on a cluster against r²SCAN+rVV10": {"on_each_member's_sign": {"agree": 2, "disagree": 0}, "on_each_pair's_order": {"agree": 1, "disagree": 0}, "mean_difference": 0.15, "mean_absolute_difference_as_percent_of_the_mean_size": 24.4, "mean_absolute_difference_in_changes_between_members_as_percent_of_their_mean_size": 22.9}}}, {"quantity": "the largest rise on the whole way from the reactants to the products, any desorption included, in eV", "methods_and_checks": ["Plane-wave PAW DFT on slabs in the DFT code, with no zero-point terms. A learned potential proposed the structures, r²SCAN+rVV10 converged them, and any other method is a single point on those. This sort of step missed our check against measurements. Against 3 measured activation energies of hydrides' and HCl's sticking on Si(001) and Ge(001), with zero-point terms added and the lowest of our mechanisms for each, r²SCAN+rVV10 was off by 0.33 eV on average (98% of their mean size), and too low in each. On the same structures the error was 0.26 eV (77%) in HSE06-D3(BJ), 0.21 eV (62%) in rev-vdW-DF2, 0.19 eV (57%) in RPBE. An apparent activation energy of sticking is only a rough measure of the saddle's energy from the gas. RPBE has no dispersion term, so can put a state that dispersion binds, as it does a large adsorbed molecule, far too high. The methods' agreement is therefore also counted without it. A value “on a cluster” is a hybrid's on the slab, corrected to the named method on a cluster that is cut from it, and so isn't independent of that hybrid's."], "members": [{"member": "Ge, at two bonded surface atoms (bare Ge and bare Ge)", "r²SCAN+rVV10": 0.79, "CCSD(T) on a cluster": 0.94, "HSE06-D3(BJ)": 0.84, "rev-vdW-DF2": 0.89, "RPBE": 1.04, "ωB97M-V on a cluster": 0.98}, {"member": "Si, at two bonded surface atoms (bare Si and bare Si)", "r²SCAN+rVV10": 0.44, "CCSD(T) on a cluster": 0.55, "HSE06-D3(BJ)": 0.44, "rev-vdW-DF2": 0.47, "RPBE": 0.52, "ωB97M-V on a cluster": 0.55}], "agreement": {"margin": 0.03, "all methods but CCSD(T) on a cluster and RPBE and ωB97M-V on a cluster": {"on_each_member's_sign": {"agree": 2, "disagree": 0}, "on_each_pair's_order": {"agree": 1, "disagree": 0}}, "all methods": {"on_each_member's_sign": {"agree": 2, "disagree": 0}, "on_each_pair's_order": {"agree": 1, "disagree": 0}}, "HSE06-D3(BJ) against r²SCAN+rVV10": {"on_each_member's_sign": {"agree": 2, "disagree": 0}, "on_each_pair's_order": {"agree": 1, "disagree": 0}, "mean_difference": 0.025, "mean_absolute_difference_as_percent_of_the_mean_size": 4.1, "mean_absolute_difference_in_changes_between_members_as_percent_of_their_mean_size": 14.3}, "rev-vdW-DF2 against r²SCAN+rVV10": {"on_each_member's_sign": {"agree": 2, "disagree": 0}, "on_each_pair's_order": {"agree": 1, "disagree": 0}, "mean_difference": 0.065, "mean_absolute_difference_as_percent_of_the_mean_size": 10.6, "mean_absolute_difference_in_changes_between_members_as_percent_of_their_mean_size": 20.0}, "CCSD(T) on a cluster against r²SCAN+rVV10": {"on_each_member's_sign": {"agree": 2, "disagree": 0}, "on_each_pair's_order": {"agree": 1, "disagree": 0}, "mean_difference": 0.13, "mean_absolute_difference_as_percent_of_the_mean_size": 21.1, "mean_absolute_difference_in_changes_between_members_as_percent_of_their_mean_size": 11.4}, "RPBE against r²SCAN+rVV10": {"on_each_member's_sign": {"agree": 2, "disagree": 0}, "on_each_pair's_order": {"agree": 1, "disagree": 0}, "mean_difference": 0.165, "mean_absolute_difference_as_percent_of_the_mean_size": 26.8, "mean_absolute_difference_in_changes_between_members_as_percent_of_their_mean_size": 48.6}, "ωB97M-V on a cluster against r²SCAN+rVV10": {"on_each_member's_sign": {"agree": 2, "disagree": 0}, "on_each_pair's_order": {"agree": 1, "disagree": 0}, "mean_difference": 0.15, "mean_absolute_difference_as_percent_of_the_mean_size": 24.4, "mean_absolute_difference_in_changes_between_members_as_percent_of_their_mean_size": 22.9}}}, {"quantity": "the saddle's energy from the gas, in eV", "methods_and_checks": ["Plane-wave PAW DFT on slabs in the DFT code, with no zero-point terms. A learned potential proposed the structures, r²SCAN+rVV10 converged them, and any other method is a single point on those. This sort of step missed our check against measurements. Against 3 measured activation energies of hydrides' and HCl's sticking on Si(001) and Ge(001), with zero-point terms added and the lowest of our mechanisms for each, r²SCAN+rVV10 was off by 0.33 eV on average (98% of their mean size), and too low in each. On the same structures the error was 0.26 eV (77%) in HSE06-D3(BJ), 0.21 eV (62%) in rev-vdW-DF2, 0.19 eV (57%) in RPBE. An apparent activation energy of sticking is only a rough measure of the saddle's energy from the gas. RPBE has no dispersion term, so can put a state that dispersion binds, as it does a large adsorbed molecule, far too high. The methods' agreement is therefore also counted without it. A value “on a cluster” is a hybrid's on the slab, corrected to the named method on a cluster that is cut from it, and so isn't independent of that hybrid's."], "members": [{"member": "Ge, at two bonded surface atoms (bare Ge and bare Ge)", "r²SCAN+rVV10": 0.47, "CCSD(T) on a cluster": 0.6, "HSE06-D3(BJ)": 0.4, "rev-vdW-DF2": 0.62, "RPBE": 1.04, "ωB97M-V on a cluster": 0.58}, {"member": "Si, at two bonded surface atoms (bare Si and bare Si)", "r²SCAN+rVV10": 0.05, "CCSD(T) on a cluster": 0.21, "HSE06-D3(BJ)": -0.04, "rev-vdW-DF2": 0.11, "RPBE": 0.52, "ωB97M-V on a cluster": 0.13}], "agreement": {"margin": 0.03, "all methods but CCSD(T) on a cluster and RPBE and ωB97M-V on a cluster": {"on_each_member's_sign": {"agree": 1, "disagree": 1}, "on_each_pair's_order": {"agree": 1, "disagree": 0}}, "all methods": {"on_each_member's_sign": {"agree": 1, "disagree": 1}, "on_each_pair's_order": {"agree": 1, "disagree": 0}}, "HSE06-D3(BJ) against r²SCAN+rVV10": {"on_each_member's_sign": {"agree": 1, "disagree": 1}, "on_each_pair's_order": {"agree": 1, "disagree": 0}, "mean_difference": -0.08, "mean_absolute_difference_as_percent_of_the_mean_size": 30.8, "mean_absolute_difference_in_changes_between_members_as_percent_of_their_mean_size": 4.8}, "rev-vdW-DF2 against r²SCAN+rVV10": {"on_each_member's_sign": {"agree": 2, "disagree": 0}, "on_each_pair's_order": {"agree": 1, "disagree": 0}, "mean_difference": 0.105, "mean_absolute_difference_as_percent_of_the_mean_size": 40.4, "mean_absolute_difference_in_changes_between_members_as_percent_of_their_mean_size": 21.4}, "CCSD(T) on a cluster against r²SCAN+rVV10": {"on_each_member's_sign": {"agree": 2, "disagree": 0}, "on_each_pair's_order": {"agree": 1, "disagree": 0}, "mean_difference": 0.145, "mean_absolute_difference_as_percent_of_the_mean_size": 55.8, "mean_absolute_difference_in_changes_between_members_as_percent_of_their_mean_size": 7.1}, "RPBE against r²SCAN+rVV10": {"on_each_member's_sign": {"agree": 2, "disagree": 0}, "on_each_pair's_order": {"agree": 1, "disagree": 0}, "mean_difference": 0.52, "mean_absolute_difference_as_percent_of_the_mean_size": 200.0, "mean_absolute_difference_in_changes_between_members_as_percent_of_their_mean_size": 23.8}, "ωB97M-V on a cluster against r²SCAN+rVV10": {"on_each_member's_sign": {"agree": 2, "disagree": 0}, "on_each_pair's_order": {"agree": 1, "disagree": 0}, "mean_difference": 0.095, "mean_absolute_difference_as_percent_of_the_mean_size": 36.5, "mean_absolute_difference_in_changes_between_members_as_percent_of_their_mean_size": 7.1}}}, {"quantity": "the adsorption energy, in eV", "methods_and_checks": ["Plane-wave PAW DFT on slabs in the DFT code, with no zero-point terms. A learned potential proposed the structures, r²SCAN+rVV10 converged them, and any other method is a single point on those. This sort of step missed our check against measurements. Against 3 measured activation energies of hydrides' and HCl's sticking on Si(001) and Ge(001), with zero-point terms added and the lowest of our mechanisms for each, r²SCAN+rVV10 was off by 0.33 eV on average (98% of their mean size), and too low in each. On the same structures the error was 0.26 eV (77%) in HSE06-D3(BJ), 0.21 eV (62%) in rev-vdW-DF2, 0.19 eV (57%) in RPBE. An apparent activation energy of sticking is only a rough measure of the saddle's energy from the gas. RPBE has no dispersion term, so can put a state that dispersion binds, as it does a large adsorbed molecule, far too high. The methods' agreement is therefore also counted without it. A value “on a cluster” is a hybrid's on the slab, corrected to the named method on a cluster that is cut from it, and so isn't independent of that hybrid's."], "members": [{"member": "Ge, at two bonded surface atoms (bare Ge and bare Ge)", "r²SCAN+rVV10": -0.32, "CCSD(T) on a cluster": -0.35, "HSE06-D3(BJ)": -0.45, "rev-vdW-DF2": -0.26, "RPBE": 0.18, "ωB97M-V on a cluster": -0.39}, {"member": "Si, at two bonded surface atoms (bare Si and bare Si)", "r²SCAN+rVV10": -0.39, "CCSD(T) on a cluster": -0.34, "HSE06-D3(BJ)": -0.49, "rev-vdW-DF2": -0.36, "RPBE": 0.11, "ωB97M-V on a cluster": -0.42}], "agreement": {"margin": 0.03, "all methods but CCSD(T) on a cluster and RPBE and ωB97M-V on a cluster": {"on_each_member's_sign": {"agree": 2, "disagree": 0}, "on_each_pair's_order": {"agree": 1, "disagree": 0}}, "all methods": {"on_each_member's_sign": {"agree": 0, "disagree": 2}, "on_each_pair's_order": {"agree": 0, "disagree": 0, "too_close_to_tell": 1}}, "HSE06-D3(BJ) against r²SCAN+rVV10": {"on_each_member's_sign": {"agree": 2, "disagree": 0}, "on_each_pair's_order": {"agree": 1, "disagree": 0}, "mean_difference": -0.115, "mean_absolute_difference_as_percent_of_the_mean_size": 32.4, "mean_absolute_difference_in_changes_between_members_as_percent_of_their_mean_size": 42.9}, "rev-vdW-DF2 against r²SCAN+rVV10": {"on_each_member's_sign": {"agree": 2, "disagree": 0}, "on_each_pair's_order": {"agree": 1, "disagree": 0}, "mean_difference": 0.045, "mean_absolute_difference_as_percent_of_the_mean_size": 12.7, "mean_absolute_difference_in_changes_between_members_as_percent_of_their_mean_size": 42.9}, "CCSD(T) on a cluster against r²SCAN+rVV10": {"on_each_member's_sign": {"agree": 2, "disagree": 0}, "on_each_pair's_order": {"agree": 0, "disagree": 0, "too_close_to_tell": 1}, "mean_difference": 0.01, "mean_absolute_difference_as_percent_of_the_mean_size": 11.3, "mean_absolute_difference_in_changes_between_members_as_percent_of_their_mean_size": 114.3}, "RPBE against r²SCAN+rVV10": {"on_each_member's_sign": {"agree": 0, "disagree": 2}, "on_each_pair's_order": {"agree": 1, "disagree": 0}, "mean_difference": 0.5, "mean_absolute_difference_as_percent_of_the_mean_size": 140.8, "mean_absolute_difference_in_changes_between_members_as_percent_of_their_mean_size": 0.0}, "ωB97M-V on a cluster against r²SCAN+rVV10": {"on_each_member's_sign": {"agree": 2, "disagree": 0}, "on_each_pair's_order": {"agree": 0, "disagree": 0, "too_close_to_tell": 1}, "mean_difference": -0.05, "mean_absolute_difference_as_percent_of_the_mean_size": 14.1, "mean_absolute_difference_in_changes_between_members_as_percent_of_their_mean_size": 57.1}}}, {"quantity": "the reaction energy, in eV", "methods_and_checks": ["Plane-wave PAW DFT on slabs in the DFT code, with no zero-point terms. A learned potential proposed the structures, r²SCAN+rVV10 converged them, and any other method is a single point on those. This sort of step missed our check against measurements. Against 3 measured activation energies of hydrides' and HCl's sticking on Si(001) and Ge(001), with zero-point terms added and the lowest of our mechanisms for each, r²SCAN+rVV10 was off by 0.33 eV on average (98% of their mean size), and too low in each. On the same structures the error was 0.26 eV (77%) in HSE06-D3(BJ), 0.21 eV (62%) in rev-vdW-DF2, 0.19 eV (57%) in RPBE. An apparent activation energy of sticking is only a rough measure of the saddle's energy from the gas. RPBE has no dispersion term, so can put a state that dispersion binds, as it does a large adsorbed molecule, far too high. The methods' agreement is therefore also counted without it. A value “on a cluster” is a hybrid's on the slab, corrected to the named method on a cluster that is cut from it, and so isn't independent of that hybrid's."], "members": [{"member": "Ge, at two bonded surface atoms (bare Ge and bare Ge)", "r²SCAN+rVV10": -1.76, "CCSD(T) on a cluster": -1.89, "HSE06-D3(BJ)": -1.9, "rev-vdW-DF2": -1.35, "RPBE": -0.9, "ωB97M-V on a cluster": -1.87}, {"member": "Si, at two bonded surface atoms (bare Si and bare Si)", "r²SCAN+rVV10": -2.5, "CCSD(T) on a cluster": -2.53, "HSE06-D3(BJ)": -2.58, "rev-vdW-DF2": -2.26, "RPBE": -1.79, "ωB97M-V on a cluster": -2.53}], "agreement": {"margin": 0.03, "all methods but CCSD(T) on a cluster and RPBE and ωB97M-V on a cluster": {"on_each_member's_sign": {"agree": 2, "disagree": 0}, "on_each_pair's_order": {"agree": 1, "disagree": 0}}, "all methods": {"on_each_member's_sign": {"agree": 2, "disagree": 0}, "on_each_pair's_order": {"agree": 1, "disagree": 0}}, "HSE06-D3(BJ) against r²SCAN+rVV10": {"on_each_member's_sign": {"agree": 2, "disagree": 0}, "on_each_pair's_order": {"agree": 1, "disagree": 0}, "mean_difference": -0.11, "mean_absolute_difference_as_percent_of_the_mean_size": 5.2, "mean_absolute_difference_in_changes_between_members_as_percent_of_their_mean_size": 8.1}, "rev-vdW-DF2 against r²SCAN+rVV10": {"on_each_member's_sign": {"agree": 2, "disagree": 0}, "on_each_pair's_order": {"agree": 1, "disagree": 0}, "mean_difference": 0.325, "mean_absolute_difference_as_percent_of_the_mean_size": 15.3, "mean_absolute_difference_in_changes_between_members_as_percent_of_their_mean_size": 23.0}, "CCSD(T) on a cluster against r²SCAN+rVV10": {"on_each_member's_sign": {"agree": 2, "disagree": 0}, "on_each_pair's_order": {"agree": 1, "disagree": 0}, "mean_difference": -0.08, "mean_absolute_difference_as_percent_of_the_mean_size": 3.8, "mean_absolute_difference_in_changes_between_members_as_percent_of_their_mean_size": 13.5}, "RPBE against r²SCAN+rVV10": {"on_each_member's_sign": {"agree": 2, "disagree": 0}, "on_each_pair's_order": {"agree": 1, "disagree": 0}, "mean_difference": 0.785, "mean_absolute_difference_as_percent_of_the_mean_size": 36.9, "mean_absolute_difference_in_changes_between_members_as_percent_of_their_mean_size": 20.3}, "ωB97M-V on a cluster against r²SCAN+rVV10": {"on_each_member's_sign": {"agree": 2, "disagree": 0}, "on_each_pair's_order": {"agree": 1, "disagree": 0}, "mean_difference": -0.07, "mean_absolute_difference_as_percent_of_the_mean_size": 3.3, "mean_absolute_difference_in_changes_between_members_as_percent_of_their_mean_size": 10.8}}}]}